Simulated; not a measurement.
{"formula": "ZnAl2Te4", "space_group": "P-42m", "property": "Raman spectrum", "method": {"name": "harmonic modes at Γ, from force constants by displacements in r²SCAN+rVV10, and Born charges and Raman tensors by perturbation theory in r²SCAN, with Placzek's formula for a powder's areas at 532 nm and 300 K, off resonance", "program": "The DFT code, with our own scripts for the modes, their symmetries and their areas", "known_error": "In our tests on 40 insulators, half of 110 measured Raman lines were met within 1.4%, and nine in ten within 7%; the line of largest area was the one that is measured strongest in 8 of 10 crystals (whose spectra we took from memory), and no efficiency was set against a measured one."}, "notes": ["Strongest means of largest area. Widths aren't calculated, and a narrow line may stand taller.", "Only a few kinds of bond are examined in naming a mode's motion, so it may also stretch others.", "Stability away from Γ wasn't calculated.", "The values leave out spin–orbit coupling.", "The remaining notes are on the crystal's structure and ground state.", "The gap in r²SCAN+rVV10 is typically 20 to 30% too narrow, by our tests.", "With spin–orbit coupling a gap in r²SCAN+rVV10 is usually too narrow, so it needn't be nearer the real one than the gap without."], "caution": "Some of these results are doubtful; see the notes after them.", "structure": {"cell": {"a": 5.91, "c": 6.054}, "sites": [["Zn", "1a", 0, 0, 0], ["Al", "2f", 0.5, 0, 0.5], ["Te", "4n", 0.2668, 0.2668, 0.235]], "relaxed_in": "r²SCAN+rVV10", "starting_structure": "a calculated one from the Alexandria database"}, "values": {"lines_allowed_by_symmetry": 11, "strongest_line_cm-1": 119, "strongest_line_percent_of_area": 60, "strongest_line_efficiency_1e-9_per_cm_per_sr": 4400, "total_efficiency_1e-9_per_cm_per_sr": 7300, "lines": [{"frequency_cm-1": 62, "symmetry": "E", "area_percent_of_strongest": 2, "kinetic_energy_and_motion": "Te 71%, Zn 21%"}, {"frequency_cm-1": 71, "symmetry": "B2", "area_percent_of_strongest": 18, "kinetic_energy_and_motion": "Te 73%, Zn 27%"}, {"frequency_cm-1": 83, "symmetry": "E", "area_percent_of_strongest": 32, "kinetic_energy_and_motion": "Te 92%"}, {"frequency_cm-1": 119, "symmetry": "A1", "area_percent_of_strongest": 100, "kinetic_energy_and_motion": "Te 100%"}, {"frequency_cm-1": 147, "symmetry": "A1", "area_percent_of_strongest": 9, "kinetic_energy_and_motion": "Te 100%"}, {"frequency_cm-1": 149, "symmetry": "B1", "area_percent_of_strongest": 2, "kinetic_energy_and_motion": "Te 100%"}, {"frequency_cm-1": 160, "symmetry": "B2", "area_percent_of_strongest": 3, "kinetic_energy_and_motion": "Zn 62%, Te 38%; stretches Zn–Te"}, {"frequency_cm-1": 180, "symmetry": "E", "area_percent_of_strongest": "<1", "kinetic_energy_and_motion": "Zn 65%, Te 34%; stretches Zn–Te"}, {"frequency_cm-1": 269, "symmetry": "E", "area_percent_of_strongest": 2, "kinetic_energy_and_motion": "Al 84%, Te 16%; stretches Al–Te"}, {"frequency_cm-1": 327, "symmetry": "E", "area_percent_of_strongest": "<1", "kinetic_energy_and_motion": "Al 91%; stretches Al–Te"}, {"frequency_cm-1": 358, "symmetry": "B2", "area_percent_of_strongest": "<1", "kinetic_energy_and_motion": "Al 91%; stretches Al–Te"}], "optical_modes_by_where_symmetry_allows_them": {"Raman": "2A1 + B1", "Raman and infrared": "3B2 + 5E", "neither Raman nor infrared": "2A2"}, "mean_electronic_permittivity": 7.42}, "ground_state": {"method": "r²SCAN+rVV10", "program": "dft", "energy_above_hull_meV_per_atom": 6, "magnetic_order": "none"}, "notes_on_the_results": {"notes": ["In the vibration at 119 cm⁻¹, with the largest move of an atom taken as 0.1 Å, the first-order changes of length include +0.04 Å for Al–Te (2.64 Å long) and +0.05 Å for Zn–Te (2.65 Å long).", "With a least direct gap of only 1.92 eV in r²SCAN+rVV10, the Raman strengths are rough, and in our test a gap of 1.2 eV gave ZnO the wrong strongest line. They grow fast as a gap narrows, so any error in the gap shows in them, and a laser of 2.33 eV that is near the real gap, or above it, gives other strengths, by resonance.", "Polar modes are given at their transverse frequencies, with only the Raman area that is scattered within about 15 cm⁻¹ of those. Their longitudinal and oblique waves scatter at other frequencies, up to 374 cm⁻¹, and are left out of the lines, the total and the shares.", "The remaining notes are on the crystal's structure and ground state.", "The crystal lies 6 meV per atom above another structure of this formula, a measured one (COD 1537369) in space group I-4."]}, "run_times": {"this_property": ["r²SCAN+rVV10 finite-difference Γ-point phonons with their ground state (7 atoms, 5×5×5 k-mesh): 25 s on 16 vCPUs (AMD EPYC).", "r²SCAN DFPT permittivity and Born charges with their ground state (7 atoms, 5×5×5 k-mesh, further k-points of its own for the field's response): 38 s on 16 vCPUs (Intel Xeon).", "r²SCAN DFPT Raman tensors and χ⁽²⁾ with their ground state (7 atoms, 4×4×4 k-mesh, 6×6×6 k-mesh for the density and further k-points of its own for the field's response): 96 s on 16 vCPUs (AMD EPYC).", "Together these used 42 vCPU-minutes."]}}